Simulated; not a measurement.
{"formula": "C24H44N2O4", "space_group": "P-1", "property": "band gap", "method": {"name": "HSE06, without phonons or spin–orbit coupling, but for the values that name the coupling", "program": "dft", "known_error": "In our tests on crystals of molecules or rare-gas atoms, HSE06's gap was 2 to 4.6 eV narrower than our G₀W₀'s and 3.8 narrower than one measured band gap, though 0.3 above one edge of absorption."}, "notes": ["Coordinates of k are in the reciprocal axes of the conventional cell."], "structure": {"cell": {"a": 5.391, "b": 6.756, "c": 17.218, "alpha": 77.04, "beta": 81.94, "gamma": 75.21}, "sites": [["C", "2i", 0.0462, 0.3076, 0.485], ["C", "2i", 0.1206, 0.6541, 0.2567], ["C", "2i", 0.1341, 0.44, 0.2397], ["C", "2i", 0.1267, 0.2579, 0.6952], ["C", "2i", 0.1278, 0.0437, 0.6812], ["C", "2i", 0.1516, 0.2399, 0.9534], ["C", "2i", 0.184, 0.6067, 0.4747], ["C", "2i", 0.3722, 0.3622, 0.1857], ["C", "2i", 0.3615, 0.9447, 0.6328], ["C", "2i", 0.3843, 0.1469, 0.1699], ["C", "2i", 0.3851, 0.1481, 0.9011], ["C", "2i", 0.3859, 0.9339, 0.8862], ["H", "2i", 0.0267, 0.7406, 0.074], ["H", "2i", 0.0423, 0.9526, 0.3479], ["H", "2i", 0.0391, 0.5541, 0.7885], ["H", "2i", 0.0877, 0.1527, 0.4714], ["H", "2i", 0.1397, 0.7643, 0.2], ["H", "2i", 0.1289, 0.3271, 0.2963], ["H", "2i", 0.1126, 0.934, 0.7382], ["H", "2i", 0.1508, 0.3647, 0.6382], ["H", "2i", 0.137, 0.1391, 0.0123], ["H", "2i", 0.1605, 0.3931, 0.9622], ["H", "2i", 0.2064, 0.1519, 0.1445], ["H", "2i", 0.2062, 0.9423, 0.8611], ["H", "2i", 0.2871, 0.6459, 0.2885], ["H", "2i", 0.2933, 0.2473, 0.7269], ["H", "2i", 0.3314, 0.6942, 0.4532], ["H", "2i", 0.3746, 0.4736, 0.1285], ["H", "2i", 0.3856, 0.0352, 0.227], ["H", "2i", 0.3961, 0.2559, 0.8435], ["H", "2i", 0.3861, 0.8219, 0.9433], ["H", "2i", 0.4385, 0.8631, 0.0717], ["H", "2i", 0.4544, 0.6409, 0.7869], ["H", "2i", 0.4876, 0.3038, 0.4099], ["O", "2i", 0.3491, 0.7593, 0.6223], ["O", "2i", 0.4561, 0.9763, 0.394], ["N", "2i", 0.2284, 0.4144, 0.4601]], "relaxed_in": "r²SCAN+rVV10", "starting_structure": "a measured one from the Crystallography Open Database"}, "values": {"band_gap_eV": 4.77, "gap_type": "indirect, but nearly direct", "valence_top_at": "zone-boundary point k = (0.5, 0, 0.5)", "conduction_bottom_at": "zone-boundary point k = (0, 0.5, 0.5)", "least_direct_gap_eV": 4.79, "least_direct_gap_at": "zone-boundary point k = (0, 0, 0.5)", "band_gap_with_spin_orbit_eV": 4.77}, "ground_state": {"method": "r²SCAN+rVV10", "program": "dft", "energy_above_hull_meV_per_atom": 87, "band_gap_eV": 3.44, "magnetic_order": "none"}, "notes_on_the_results": {"notes": ["Spin–orbit coupling doesn't change the gap in r²SCAN on this structure, and so is taken not to change HSE06's.", "The remaining notes are on the crystal's structure and ground state.", "Its volume ends 9% smaller than in the measured structure from which it began. The calculation leaves out thermal and zero-point expansion."]}, "run_times": {"this_property": ["HSE06 single point with band energies (74 atoms, 12 k-points, bands at 7 k-points): 40 s on 16 vCPUs (AMD EPYC).", "r²SCAN single point, 2 runs (74 atoms): 7 s (18 k-points) and 17 s (70 k-points) on 16 vCPUs (AMD EPYC).", "r²SCAN single point with band energies, 2 runs (74 atoms, 18 k-points): 17 s (bands at 44 k-points) and 24 s (bands at 67 k-points) on 16 vCPUs (AMD EPYC).", "r²SCAN+SOC single point with band energies (74 atoms, 18 k-points, with a search for the band edges over many further k-points): 25 s on 16 vCPUs (AMD EPYC).", "Together these used 35 vCPU-minutes.", "Of these, the runs added for a study of the band edges with spin–orbit coupling (methods run: r²SCAN, r²SCAN+SOC) used 24 vCPU-minutes.", "A calculation may also rest on runs that weren't added for it."]}}